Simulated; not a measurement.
{"series": "Al(C2H5)Br* → AlBr* + C2H5*, on the clean faces of conductors", "what_changes": "the face", "about": "These values are gathered from the members' own records, and the series may have further members that aren't given here. A pair of members is compared in the methods that have both. The methods disagree on it if two put it in opposite orders, each by more than any stated margin, and it's otherwise too close to tell if one is within that margin. Signs are counted likewise. A percentage is null where the mean size is within the margin. Agreement between methods doesn't show that they're right.", "quantities": [{"quantity": "the reaction's energy, in eV", "methods_and_checks": ["Plane-wave PAW DFT. rev-vdW-DF2 made the structures and vibrations, from starts that learned potentials proposed, and r²SCAN+rVV10, optB88-vdW and RPBE are single points on those structures. optB88-vdW is close kin to rev-vdW-DF2, so their agreement shows little, and RPBE has no dispersion, so it binds large fragments too weakly. A star marks what is adsorbed. Each fragment is alone in its cell on a clean face, where a film that grows is crowded and rough. Energies are electronic, with no zero-point energy unless they say so. Against 9 binding energies of H, O and small molecules on Ru, Rh and Ir, derived from measurements, the mean absolute error was 0.33 eV (29% of the mean size) in rev-vdW-DF2, 0.49 (43%) in r²SCAN+rVV10, 0.33 (29%) in optB88-vdW and 0.29 (25%) in RPBE. In rev-vdW-DF2, all of them were too strong. RPBE's error is mostly that of NH₃ and two alkanes, which it binds too weakly or not at all. In rev-vdW-DF2, 7 differences between them of over 0.2 eV (0.61 on average) were 25% off, and 100% had the right sign. So rev-vdW-DF2 missed our pass mark (0.2 eV and 25%, with differences under 50% off and 85% right in sign). Trends between faces are barely tested. No measured case had a halogen, a precursor or a large ligand, or was on Mo or a compound. In all 26 whole reactions that were checked against tabulated enthalpies (of metal halides, carbonyls and RuO₄), all four methods put the way from the gaseous precursor to the film too far uphill, by a mean 1.6 to 1.9 eV a molecule (47% to 57% of the mean size). Their spread doesn't show this error, and how it's shared among the steps is unknown."], "members": [{"member": "Al₃Sc(111)", "rev-vdW-DF2": 0.31, "r²SCAN+rVV10": 0.18, "optB88-vdW": 0.38, "RPBE": 0.4}, {"member": "Al₃Ta(110)", "note": "AlBr* moves an atom of the slab by 0.83 Å, so it doesn't simply lie on the face as that was cut.", "rev-vdW-DF2": 0.6, "r²SCAN+rVV10": 0.79, "optB88-vdW": 0.57, "RPBE": 0.59}, {"member": "Al₃Ti(110)", "rev-vdW-DF2": 0.47, "r²SCAN+rVV10": 0.51, "optB88-vdW": 0.46, "RPBE": 0.36}, {"member": "D0₂₃-ZrAl₃(110)", "rev-vdW-DF2": 0.4, "r²SCAN+rVV10": 0.38, "optB88-vdW": 0.4, "RPBE": 0.32}, {"member": "γ-TiAl(110)", "rev-vdW-DF2": 0.36, "r²SCAN+rVV10": 0.39, "optB88-vdW": 0.34, "RPBE": 0.27}], "agreement": {"margin": 0.05, "all methods but RPBE": {"on_each_member's_sign": {"agree": 5, "disagree": 0}, "on_each_pair's_order": {"agree": 7, "disagree": 0, "too_close_to_tell": 3}}, "all methods": {"on_each_member's_sign": {"agree": 5, "disagree": 0}, "on_each_pair's_order": {"agree": 5, "disagree": 2, "too_close_to_tell": 3}}, "r²SCAN+rVV10 against rev-vdW-DF2": {"on_each_member's_sign": {"agree": 5, "disagree": 0}, "on_each_pair's_order": {"agree": 8, "disagree": 0, "too_close_to_tell": 2}, "mean_difference": 0.022, "mean_absolute_difference_as_percent_of_the_mean_size": 19.2, "mean_absolute_difference_in_changes_between_members_as_percent_of_their_mean_size": 101.4}, "optB88-vdW against rev-vdW-DF2": {"on_each_member's_sign": {"agree": 5, "disagree": 0}, "on_each_pair's_order": {"agree": 7, "disagree": 0, "too_close_to_tell": 3}, "mean_difference": 0.002, "mean_absolute_difference_as_percent_of_the_mean_size": 6.1, "mean_absolute_difference_in_changes_between_members_as_percent_of_their_mean_size": 31.9}, "RPBE against rev-vdW-DF2": {"on_each_member's_sign": {"agree": 5, "disagree": 0}, "on_each_pair's_order": {"agree": 5, "disagree": 1, "too_close_to_tell": 4}, "mean_difference": -0.04, "mean_absolute_difference_as_percent_of_the_mean_size": 17.8, "mean_absolute_difference_in_changes_between_members_as_percent_of_their_mean_size": 69.6}}}, {"quantity": "the barrier, as the rise from the reactants to the highest of them, the top and the products, in eV", "methods_and_checks": ["Plane-wave PAW DFT. rev-vdW-DF2 made the structures and vibrations, from starts that learned potentials proposed, and r²SCAN+rVV10, optB88-vdW and RPBE are single points on those structures. optB88-vdW is close kin to rev-vdW-DF2, so their agreement shows little, and RPBE has no dispersion, so it binds large fragments too weakly. A star marks what is adsorbed. Each fragment is alone in its cell on a clean face, where a film that grows is crowded and rough. Energies are electronic, with no zero-point energy unless they say so. Against 15 barriers of small molecules on Ru, Rh, Ir and NiAl, derived from measurements (three are those of functionals that match molecular beams, one of them RPBE), the mean absolute error was 0.41 eV (46% of the mean size) in rev-vdW-DF2, 0.50 (55%) in r²SCAN+rVV10, 0.35 (39%) in optB88-vdW and 0.16 (18%) in RPBE. On average rev-vdW-DF2 put the 7 from the gas 0.56 eV (77%) too low, the 5 splittings on the surface 0.29 eV (31%) too low and the 3 recombinations 0.28 eV (22%) too high. In rev-vdW-DF2, 29 differences between them of over 0.2 eV (0.87 on average) were 58% off, and 86% had the right sign. So rev-vdW-DF2 missed our pass mark (0.2 eV and 25%, with differences under 50% off and 85% right in sign). RPBE met it. Trends between faces are barely tested. No measured case had a halogen, a precursor or a large ligand, or was on Mo or a silicide. In all 26 whole reactions that were checked against tabulated enthalpies (of metal halides, carbonyls and RuO₄), all four methods put the way from the gaseous precursor to the film too far uphill, by a mean 1.6 to 1.9 eV a molecule (47% to 57% of the mean size). Their spread doesn't show this error, and how it's shared among the steps is unknown."], "members": [{"member": "Al₃Sc(111)", "rev-vdW-DF2": 1.09, "r²SCAN+rVV10": 1.06, "optB88-vdW": 1.14, "RPBE": 1.26}, {"member": "Al₃Ta(110)", "note": "AlBr* moves an atom of the slab by 0.83 Å, so it doesn't simply lie on the face as that was cut. On a rigid slab the saddle has no imaginary mode, so its lowest one is left out of the rates.", "r²SCAN+rVV10": 0.92, "optB88-vdW": 0.83, "RPBE": 0.8}, {"member": "Al₃Ti(110)", "rev-vdW-DF2": 0.47, "r²SCAN+rVV10": 0.51, "optB88-vdW": 0.46, "RPBE": 0.46}, {"member": "D0₂₃-ZrAl₃(110)", "rev-vdW-DF2": 0.42, "r²SCAN+rVV10": 0.4, "optB88-vdW": 0.43, "RPBE": 0.48}, {"member": "γ-TiAl(110)", "rev-vdW-DF2": 0.38, "r²SCAN+rVV10": 0.39, "optB88-vdW": 0.39, "RPBE": 0.44}]}]}